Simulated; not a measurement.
{"series": "Ions by the loss of Br from MH2Br2, in the gas", "what_changes": "the central atom, M", "about": "These values are gathered from the members' own records, and the series may have further members that aren't given here. A pair of members is compared in the methods that have both. The methods disagree on it if two put it in opposite orders, each by more than any stated margin, and it's otherwise too close to tell if one is within that margin. Signs are counted likewise. A percentage is null where the mean size is within the margin. Agreement between methods doesn't show that they're right.", "quantities": [{"quantity": "the threshold at 0 K of dissociative attachment, with the electron on what is lost, in eV", "methods_and_checks": ["A threshold is the least energy that an electron has to bring for the parts at rest, with no barrier or resonance calculated, and a negative one means that the step gives out energy. Single points in PySCF, in a triple-zeta basis with diffuse functions (quadruple zeta for CCSD(T)), on ωB97X-D3(BJ) structures, with a shared spin–orbit shift and, unless the value is vertical, zero-point energy. A member may never have been made. Each ion has the lowest form that any start reached. Other isomers weren't searched for, and may lie lower. Thresholds of attachment aren't checked against measurements."], "members": [{"member": "e⁻ + CH2Br2 → CH2Br + Br⁻", "ωB97M-V": -0.54, "PBE0-D3(BJ)": -0.55, "r²SCAN-D4": -0.71, "B2GP-PLYP-D3(BJ)": -0.55, "CCSD(T)": -0.55}, {"member": "e⁻ + SiH2Br2 → SiH2Br + Br⁻", "ωB97M-V": 0.68, "PBE0-D3(BJ)": 0.6, "r²SCAN-D4": 0.52, "B2GP-PLYP-D3(BJ)": 0.65, "CCSD(T)": 0.64}, {"member": "e⁻ + GeH2Br2 → GeH2Br + Br⁻", "ωB97M-V": 0.11, "PBE0-D3(BJ)": 0.16, "r²SCAN-D4": 0.08, "B2GP-PLYP-D3(BJ)": 0.2, "CCSD(T)": 0.16}, {"member": "e⁻ + SnH2Br2 → SnH2Br + Br⁻", "ωB97M-V": 0.01, "PBE0-D3(BJ)": 0.04, "r²SCAN-D4": -0.04, "B2GP-PLYP-D3(BJ)": 0.08, "CCSD(T)": 0.05}], "agreement": {"margin": 0.05, "all methods": {"on_each_member's_sign": {"agree": 3, "disagree": 0, "too_close_to_tell": 1}, "on_each_pair's_order": {"agree": 6, "disagree": 0}}, "PBE0-D3(BJ) against ωB97M-V": {"on_each_member's_sign": {"agree": 3, "disagree": 0, "too_close_to_tell": 1}, "on_each_pair's_order": {"agree": 6, "disagree": 0}, "mean_difference": -0.0025, "mean_absolute_difference_as_percent_of_the_mean_size": 12.7, "mean_absolute_difference_in_changes_between_members_as_percent_of_their_mean_size": 11.4}, "r²SCAN-D4 against ωB97M-V": {"on_each_member's_sign": {"agree": 3, "disagree": 0, "too_close_to_tell": 1}, "on_each_pair's_order": {"agree": 6, "disagree": 0}, "mean_difference": -0.102, "mean_absolute_difference_as_percent_of_the_mean_size": 30.6, "mean_absolute_difference_in_changes_between_members_as_percent_of_their_mean_size": 14.1}, "B2GP-PLYP-D3(BJ) against ωB97M-V": {"on_each_member's_sign": {"agree": 3, "disagree": 0, "too_close_to_tell": 1}, "on_each_pair's_order": {"agree": 6, "disagree": 0}, "mean_difference": 0.03, "mean_absolute_difference_as_percent_of_the_mean_size": 14.9, "mean_absolute_difference_in_changes_between_members_as_percent_of_their_mean_size": 11.7}, "CCSD(T) against ωB97M-V": {"on_each_member's_sign": {"agree": 3, "disagree": 0, "too_close_to_tell": 1}, "on_each_pair's_order": {"agree": 6, "disagree": 0}, "mean_difference": 0.01, "mean_absolute_difference_as_percent_of_the_mean_size": 10.4, "mean_absolute_difference_in_changes_between_members_as_percent_of_their_mean_size": 8.5}}}, {"quantity": "the threshold at 0 K of dissociative ionisation, in eV", "methods_and_checks": ["A threshold is the least energy that an electron has to bring for the parts at rest, with no barrier or resonance calculated, and a negative one means that the step gives out energy. Single points in PySCF, in a triple-zeta basis with diffuse functions (quadruple zeta for CCSD(T)), on ωB97X-D3(BJ) structures, with a shared spin–orbit shift and, unless the value is vertical, zero-point energy. A member may never have been made. Each ion has the lowest form that any start reached. Other isomers weren't searched for, and may lie lower. The check that follows covers only the members that are marked as within it. On 16 measured thresholds of dissociative ionisation (of halomethanes, three hydrides and three carbonyls), ωB97M-V is off by a mean of 0.25 eV (2.1%), which passes the limit of 3% that was set beforehand, as do its trends."], "members": [{"member": "e⁻ + CH2Br2 → CH2Br⁺ + Br + 2 e⁻", "note": "It's within the check.", "ωB97M-V": 11.25, "PBE0-D3(BJ)": 11.43, "r²SCAN-D4": 11.41, "B2GP-PLYP-D3(BJ)": 11.25, "CCSD(T)": 11.27}, {"member": "e⁻ + SiH2Br2 → SiH2Br⁺ + Br + 2 e⁻", "ωB97M-V": 11.6, "PBE0-D3(BJ)": 11.75, "r²SCAN-D4": 11.8, "B2GP-PLYP-D3(BJ)": 11.61, "CCSD(T)": 11.67}, {"member": "e⁻ + GeH2Br2 → GeH2Br⁺ + Br + 2 e⁻", "ωB97M-V": 11.18, "PBE0-D3(BJ)": 11.31, "r²SCAN-D4": 11.39, "B2GP-PLYP-D3(BJ)": 11.25, "CCSD(T)": 11.28}, {"member": "e⁻ + SnH2Br2 → SnH2Br⁺ + Br + 2 e⁻", "ωB97M-V": 10.95, "PBE0-D3(BJ)": 11.03, "r²SCAN-D4": 11.11, "B2GP-PLYP-D3(BJ)": 11.0, "CCSD(T)": 11.03}], "agreement": {"margin": 0.05, "all methods": {"on_each_member's_sign": {"agree": 4, "disagree": 0}, "on_each_pair's_order": {"agree": 5, "disagree": 0, "too_close_to_tell": 1}}, "PBE0-D3(BJ) against ωB97M-V": {"on_each_member's_sign": {"agree": 4, "disagree": 0}, "on_each_pair's_order": {"agree": 6, "disagree": 0}, "mean_difference": 0.135, "mean_absolute_difference_as_percent_of_the_mean_size": 1.2, "mean_absolute_difference_in_changes_between_members_as_percent_of_their_mean_size": 15.8}, "r²SCAN-D4 against ωB97M-V": {"on_each_member's_sign": {"agree": 4, "disagree": 0}, "on_each_pair's_order": {"agree": 5, "disagree": 0, "too_close_to_tell": 1}, "mean_difference": 0.183, "mean_absolute_difference_as_percent_of_the_mean_size": 1.6, "mean_absolute_difference_in_changes_between_members_as_percent_of_their_mean_size": 9.4}, "B2GP-PLYP-D3(BJ) against ωB97M-V": {"on_each_member's_sign": {"agree": 4, "disagree": 0}, "on_each_pair's_order": {"agree": 5, "disagree": 0, "too_close_to_tell": 1}, "mean_difference": 0.0325, "mean_absolute_difference_as_percent_of_the_mean_size": 0.3, "mean_absolute_difference_in_changes_between_members_as_percent_of_their_mean_size": 12.4}, "CCSD(T) against ωB97M-V": {"on_each_member's_sign": {"agree": 4, "disagree": 0}, "on_each_pair's_order": {"agree": 5, "disagree": 0, "too_close_to_tell": 1}, "mean_difference": 0.0675, "mean_absolute_difference_as_percent_of_the_mean_size": 0.6, "mean_absolute_difference_in_changes_between_members_as_percent_of_their_mean_size": 12.4}}}, {"quantity": "the threshold at 0 K of dissociative attachment, with the electron on what remains, in eV", "methods_and_checks": ["A threshold is the least energy that an electron has to bring for the parts at rest, with no barrier or resonance calculated, and a negative one means that the step gives out energy. Single points in PySCF, in a triple-zeta basis with diffuse functions (quadruple zeta for CCSD(T)), on ωB97X-D3(BJ) structures, with a shared spin–orbit shift and, unless the value is vertical, zero-point energy. A member may never have been made. Each ion has the lowest form that any start reached. Other isomers weren't searched for, and may lie lower. Thresholds of attachment aren't checked against measurements."], "members": [{"member": "e⁻ + CH2Br2 → CH2Br⁻ + Br", "ωB97M-V": 1.8, "PBE0-D3(BJ)": 1.99, "r²SCAN-D4": 1.92, "B2GP-PLYP-D3(BJ)": 1.88, "CCSD(T)": 1.81}, {"member": "e⁻ + SiH2Br2 → SiH2Br⁻ + Br", "ωB97M-V": 1.84, "PBE0-D3(BJ)": 1.97, "r²SCAN-D4": 2.02, "B2GP-PLYP-D3(BJ)": 1.99, "CCSD(T)": 1.89}, {"member": "e⁻ + GeH2Br2 → GeH2Br⁻ + Br", "ωB97M-V": 0.91, "PBE0-D3(BJ)": 1.09, "r²SCAN-D4": 1.08, "B2GP-PLYP-D3(BJ)": 1.1, "CCSD(T)": 1.0}, {"member": "e⁻ + SnH2Br2 → SnH2Br⁻ + Br", "ωB97M-V": 0.64, "PBE0-D3(BJ)": 0.76, "r²SCAN-D4": 0.76, "B2GP-PLYP-D3(BJ)": 0.73, "CCSD(T)": 0.67}], "agreement": {"margin": 0.05, "all methods": {"on_each_member's_sign": {"agree": 4, "disagree": 0}, "on_each_pair's_order": {"agree": 5, "disagree": 0, "too_close_to_tell": 1}}, "PBE0-D3(BJ) against ωB97M-V": {"on_each_member's_sign": {"agree": 4, "disagree": 0}, "on_each_pair's_order": {"agree": 5, "disagree": 0, "too_close_to_tell": 1}, "mean_difference": 0.155, "mean_absolute_difference_as_percent_of_the_mean_size": 11.9, "mean_absolute_difference_in_changes_between_members_as_percent_of_their_mean_size": 5.8}, "r²SCAN-D4 against ωB97M-V": {"on_each_member's_sign": {"agree": 4, "disagree": 0}, "on_each_pair's_order": {"agree": 5, "disagree": 0, "too_close_to_tell": 1}, "mean_difference": 0.147, "mean_absolute_difference_as_percent_of_the_mean_size": 11.4, "mean_absolute_difference_in_changes_between_members_as_percent_of_their_mean_size": 5.1}, "B2GP-PLYP-D3(BJ) against ωB97M-V": {"on_each_member's_sign": {"agree": 4, "disagree": 0}, "on_each_pair's_order": {"agree": 5, "disagree": 0, "too_close_to_tell": 1}, "mean_difference": 0.127, "mean_absolute_difference_as_percent_of_the_mean_size": 9.8, "mean_absolute_difference_in_changes_between_members_as_percent_of_their_mean_size": 8.7}, "CCSD(T) against ωB97M-V": {"on_each_member's_sign": {"agree": 4, "disagree": 0}, "on_each_pair's_order": {"agree": 5, "disagree": 0, "too_close_to_tell": 1}, "mean_difference": 0.045, "mean_absolute_difference_as_percent_of_the_mean_size": 3.5, "mean_absolute_difference_in_changes_between_members_as_percent_of_their_mean_size": 5.8}}}]}